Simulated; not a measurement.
{"formula": "PtAgAu2", "space_group": "Cm", "property": "Bader charges", "method": {"name": "r²SCAN, with Bader's analysis of the density", "program": "our DFT code", "known_error": "In our tests on over 100 crystals, our DFT code's and VASP's mean charges of an element differed by 0.01 e in the median, and by about 0.3 e at most, in perchlorates, where our DFT code's match a calculation with all the electrons."}, "notes": ["A Bader charge is not an oxidation state: in a salt it's usually smaller, and in an alloy it also counts how the atoms share the space.", "Our own script averages the atoms' charges, and gives any maximum of the density on a bond between two like atoms of a non-metal or metalloid to those atoms.", "Electrons between the atoms, as in an electride, count as an atom's unless the density has a maximum there.", "The values leave out spin–orbit coupling."], "structure": {"cell": {"a": 9.598, "b": 2.871, "c": 4.946, "beta": 100.06}, "sites": [["Pt", "2a", 0, 0, 0], ["Ag", "2a", 0.2517, 0, 0.7472], ["Au", "2a", 0.4984, 0, 0.4999], ["Au", "2a", 0.746, 0, 0.2399]], "relaxed_in": "r²SCAN", "starting_structure": "a calculated one from the Alexandria database"}, "values": {"mean_charges_e": {"Pt": -0.18, "Ag": 0.29, "Au": -0.05}, "mean_basin_volumes_Å3": {"Pt": 17.6, "Ag": 14.8, "Au": 17.4}}, "ground_state": {"method": "r²SCAN", "program": "our DFT code", "energy_above_hull_meV_per_atom": 24, "magnetic_order": "none"}, "run_times": {"this_property": ["Our DFT code, r²SCAN single point with Bader charges (4 atoms, 3,430 k-points): 52 s on 16 vCPUs (Intel Xeon)."]}}